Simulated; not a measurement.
{"material": "amorphous SiO₂/largely crystalline HfO₂ with an oxide layer of Pa", "family": "dipole layers between amorphous silica and largely crystalline hafnia", "design": {"dopant": "Pa", "codopant": null, "share": 50}, "added_cations_1e14_per_cm2": {"Pa": 7.26}, "method": "Learned potentials made this structure. NEP89 quenched the two films, and PET-MAD relaxed them, and then, with every mass set to 25 u, melted the middle of the stack at 5000 K, held it at 3200 K for 4.5 ps, cooled it to 1400 K in 9 ps and then to 100 K, and relaxed it. r²SCAN at 500 eV (PAW, Γ point, dipole correction) then relaxed it for up to 12 steps, towards 0.12 eV/Å. Atoms tagged 0 stayed where the potentials put them, and those tagged 2 moved as one body. The undoped stacks' and crystalline oxides' values were calculated beforehand in the DFT code, with the same PAW files. A threshold shift is the vacuum step of a blank, which is the same stack with a layer of HfO₂, less this stack's.", "check_against_measurements": "This method missed its check: for six elements, differences between mean shifts were 0.32 V off, where 0.25 was allowed and predicting no change gives 0.44. That supports a large change's direction, and not its size. The other quantities are unchecked. No measured shift was compared for Pa.", "limits": "There is no silicon channel, gate metal or fixed charge, and the layer was put at the interface by hand. The potentials have no explicit long-range electrostatics. PET-MAD's energies favour large dipoles more than r²SCAN's do, so it probably exaggerates differences between layers. The slab's free faces can set its gap. The melt's height is fixed by an assumed volume for each oxide, which the added thickness mostly repeats.", "note": "This is one small glass. Its step scatters from glass to glass by 0.6 to 1.2 V, depending on the layer, so only the mean of many is a prediction. A state's shares are as the DFT code divides it among the atoms, and another division would give other shares.", "zero_of_the_shifts": "The blank only adds HfO₂ to HfO₂, which should shift nothing, yet its vacuum step lies 0.26 ± 0.05 V from that of the stack with no layer, for an unknown cause. So the zero of these shifts is unsure by about that much, and those from the blank were mostly more negative than the measured ones.", "threshold_shift_of_all_cells_V": {"mean": -0.263, "standard_error": 0.056, "cells": 127, "mean_from_the_stack_with_no_layer": 0.001}, "r2SCAN": {"vacuum_step_hafnia_less_silica_eV": -1.394, "slab_gap_eV": 2.918, "highest_filled_state_shares": {"O": 0.78, "Si": 0.01, "Hf": 0.0, "Pa": 0.2}, "lowest_empty_state_shares": {"O": 0.11, "Si": 0.0, "Hf": 0.0, "Pa": 0.88}, "threshold_shift_V": 0.388, "largest_force_left_eV_per_angstrom": 1.421, "dopants": {"Pa": {"effective_coordination_number": 5.49, "oxygen_bond_angstrom": 2.175, "share_of_its_oxygens_on_Si": 0.33, "share_of_its_oxygens_on_Hf": 0.42}}, "Si_O_Si_bridges": 41, "oxygens_on_one_Si": 14, "O_O_bonds": 0}, "structure_from_the_learned_potentials": {"cell_angstrom": [10.5, 10.5, 30.0], "elements": "O Si O Si O O O O O O Si O Si O O O O Si O Si O O O Si O O Si O O O O Si Si Si O O Si O Si O O O O O O O Si Si Si O Si O Si Si O Si O O O O Si O Si Si O O O O O O Si O O Hf O O Hf Hf Hf Hf O Hf O O Hf O Hf Hf Hf Hf O Hf O O O Hf O O Hf Hf O O O O O O O O O O O Hf Hf O O O O O Hf O Hf Hf O Hf Hf O O O Hf O O O O O O O Hf O O O O O O O Pa Pa O O O O O O O O O Pa O O Pa O O O Pa O O Pa O Pa O O O Pa", "tags": "0111001110100100101001000110011000001110001100011101000001111011111110112112122221121222211112211221122221221212112122212112111222211211111212111111111111111111111111111111", "positions_angstrom": [[3.092, 1.121, 7.709], [9.669, 8.712, 11.777], [5.392, 5.836, 9.813], [6.282, 10.38, 10.55], [2.183, 6.984, 5.918], [3.866, 6.94, 7.958], [1.585, 2.344, 9.527], [8.613, 7.707, 12.483], [3.142, 1.533, 11.536], [9.058, 6.115, 8.627], [3.259, 10.436, 11.01], [5.565, 9.463, 7.55], [1.804, 0.98, 8.674], [9.081, 2.18, 10.555], [3.583, 2.873, 5.895], [0.832, 9.074, 6.556], [6.8, 1.242, 9.841], [8.568, 6.41, 7.116], [2.129, 10.339, 9.806], [7.041, 9.083, 8.112], [3.903, 4.361, 8.192], [4.731, 0.91, 13.797], [1.005, 6.893, 8.229], [4.42, 4.039, 6.677], [9.868, 6.897, 6.227], [4.694, 10.281, 10.313], [6.155, 0.128, 13.711], [9.535, 0.22, 5.548], [8.294, 2.97, 8.177], [0.652, 1.491, 11.914], [6.521, 10.306, 12.162], [8.001, 0.454, 6.081], [0.483, 0.132, 6.283], [3.167, 1.306, 6.104], [6.786, 10.088, 5.343], [8.024, 4.979, 6.494], [1.748, 5.449, 11.256], [7.025, 5.73, 11.948], [7.981, 6.339, 13.119], [7.524, 7.674, 7.358], [7.779, 2.079, 5.902], [0.487, 0.898, 7.729], [6.98, 9.131, 9.734], [5.398, 6.703, 19.031], [7.997, 10.326, 7.61], [5.934, 3.531, 6.884], [3.774, 6.914, 6.314], [7.778, 2.541, 9.686], [1.754, 2.333, 11.127], [3.092, 9.382, 12.2], [7.532, 3.424, 6.826], [4.768, 4.238, 11.758], [3.947, 5.738, 9.065], [5.308, 9.598, 5.953], [4.627, 8.132, 5.602], [0.841, 7.464, 6.705], [4.285, 0.281, 5.536], [6.938, 3.773, 10.267], [7.952, 10.159, 18.91], [9.194, 10.284, 11.719], [9.538, 1.386, 11.899], [4.343, 5.45, 5.85], [10.343, 6.75, 9.419], [6.044, 4.905, 10.985], [0.319, 5.681, 10.536], [10.005, 8.124, 10.256], [1.903, 3.864, 11.597], [2.84, 5.918, 10.192], [9.026, 2.233, 13.179], [1.712, 0.873, 5.471], [10.143, 2.759, 17.134], [7.364, 4.173, 16.447], [3.757, 3.121, 22.651], [6.558, 8.374, 19.305], [2.643, 6.603, 19.062], [8.957, 8.367, 24.605], [1.326, 8.286, 19.46], [10.254, 3.116, 24.233], [2.343, 8.369, 23.132], [5.006, 3.117, 24.235], [6.478, 10.117, 22.843], [6.548, 1.292, 19.252], [8.853, 1.837, 16.73], [9.006, 6.616, 22.647], [9.33, 10.174, 20.467], [8.957, 1.369, 24.605], [10.254, 6.616, 24.233], [10.255, 10.116, 24.234], [7.591, 1.366, 23.13], [1.269, 4.986, 19.228], [10.403, 1.513, 20.299], [3.895, 3.162, 20.528], [7.662, 3.03, 19.077], [9.006, 10.115, 22.648], [3.708, 8.369, 24.608], [5.699, 7.325, 15.637], [7.93, 6.663, 18.931], [3.708, 4.873, 24.609], [2.342, 4.87, 23.134], [4.016, 6.579, 20.572], [2.428, 3.244, 19.108], [0.898, 4.867, 24.655], [3.708, 1.37, 24.608], [8.958, 4.868, 24.606], [1.229, 6.618, 22.844], [7.874, 8.386, 20.918], [9.008, 3.117, 22.647], [6.151, 8.366, 24.653], [0.911, 1.801, 17.255], [6.479, 3.116, 22.844], [3.877, 7.69, 14.878], [5.005, 10.116, 24.234], [1.598, 1.082, 18.983], [5.102, 3.302, 18.592], [6.15, 1.366, 24.656], [5.114, 4.803, 20.63], [1.229, 3.117, 22.846], [1.229, 10.119, 22.845], [7.592, 4.866, 23.13], [7.883, 1.306, 20.95], [2.341, 1.368, 23.134], [9.231, 6.622, 20.534], [1.879, 3.14, 14.089], [7.591, 8.367, 23.13], [4.008, 10.073, 20.557], [2.576, 4.91, 21.006], [5.12, 1.49, 20.641], [3.757, 10.118, 22.65], [5.005, 6.616, 24.233], [6.478, 6.616, 22.843], [3.758, 6.62, 22.649], [7.871, 4.907, 20.922], [10.386, 8.39, 20.889], [0.9, 8.367, 24.657], [1.058, 6.898, 15.148], [2.612, 1.275, 20.901], [9.186, 3.163, 20.471], [5.132, 8.34, 20.853], [0.11, 6.7, 18.986], [0.9, 1.366, 24.657], [9.296, 9.31, 15.669], [6.15, 4.866, 24.655], [2.603, 8.334, 21.053], [1.799, 4.839, 17.043], [4.127, 3.185, 13.509], [2.173, 8.346, 13.88], [9.047, 5.234, 13.695], [10.115, 3.664, 18.52], [10.135, 3.762, 15.831], [5.398, 10.053, 19.073], [10.393, 4.828, 20.743], [6.118, 3.496, 13.864], [7.286, 0.971, 14.522], [5.959, 9.414, 14.81], [6.253, 0.964, 17.119], [8.069, 3.313, 14.81], [1.882, 6.168, 12.699], [3.41, 1.32, 17.756], [6.634, 4.943, 18.789], [3.462, 4.886, 14.856], [0.474, 8.728, 12.744], [2.578, 10.093, 15.311], [4.19, 0.379, 16.194], [0.229, 9.949, 18.918], [2.711, 9.798, 18.997], [7.918, 10.27, 16.408], [4.28, 2.552, 15.643], [3.721, 4.107, 16.955], [6.523, 8.41, 17.136], [6.992, 6.708, 14.36], [5.214, 5.644, 16.771], [1.153, 4.951, 14.632]]}, "structure_after_r2SCAN": {"cell_angstrom": [10.5, 10.5, 30.0], "elements": "O Si O Si O O O O O O Si O Si O O O O Si O Si O O O Si O O Si O O O O Si Si Si O O Si O Si O O O O O O O Si Si Si O Si O Si Si O Si O O O O Si O Si Si O O O O O O Si O O Hf O O Hf Hf Hf Hf O Hf O O Hf O Hf Hf Hf Hf O Hf O O O Hf O O Hf Hf O O O O O O O O O O O Hf Hf O O O O O Hf O Hf Hf O Hf Hf O O O Hf O O O O O O O Hf O O O O O O O Pa Pa O O O O O O O O O Pa O O Pa O O O Pa O O Pa O Pa O O O Pa", "tags": "0111001110100100101001000110011000001110001100011101000001111011111110112112122221121222211112211221122221221212112122212112111222211211111212111111111111111111111111111111", "positions_angstrom": [[3.092, 1.121, 7.709], [9.669, 8.625, 11.87], [5.447, 5.787, 9.693], [6.322, 10.337, 10.503], [2.183, 6.984, 5.918], [3.866, 6.94, 7.958], [1.563, 2.372, 9.493], [8.57, 7.734, 12.679], [3.138, 1.574, 11.42], [9.058, 6.115, 8.627], [3.292, 10.464, 10.986], [5.565, 9.463, 7.55], [1.804, 0.98, 8.674], [9.159, 1.99, 10.404], [3.583, 2.873, 5.895], [0.832, 9.074, 6.556], [6.781, 1.245, 9.839], [8.568, 6.41, 7.116], [2.148, 10.335, 9.793], [7.041, 9.083, 8.112], [3.903, 4.361, 8.192], [5.195, 1.376, 12.746], [1.005, 6.893, 8.229], [4.42, 4.039, 6.677], [9.868, 6.897, 6.227], [4.728, 10.242, 10.322], [6.27, 0.33, 13.387], [9.535, 0.22, 5.548], [8.294, 2.97, 8.177], [0.702, 1.47, 11.89], [6.76, 10.044, 12.039], [8.001, 0.454, 6.081], [0.483, 0.132, 6.283], [3.167, 1.306, 6.104], [6.786, 10.088, 5.343], [8.024, 4.979, 6.494], [1.78, 5.424, 11.256], [6.983, 5.925, 11.798], [7.776, 6.372, 13.148], [7.524, 7.674, 7.358], [7.779, 2.079, 5.902], [0.487, 0.898, 7.729], [7.011, 9.084, 9.708], [5.251, 6.412, 18.484], [7.997, 10.326, 7.61], [5.934, 3.531, 6.884], [3.774, 6.914, 6.314], [7.82, 2.498, 9.674], [1.746, 2.348, 11.082], [3.098, 9.428, 12.205], [7.532, 3.424, 6.826], [4.858, 4.268, 11.679], [3.947, 5.738, 9.065], [5.308, 9.598, 5.953], [4.627, 8.132, 5.602], [0.841, 7.464, 6.705], [4.285, 0.281, 5.536], [7.112, 3.769, 10.361], [7.853, 9.75, 18.543], [9.32, 10.221, 11.798], [9.597, 1.333, 11.82], [4.343, 5.45, 5.85], [10.345, 6.718, 9.427], [6.12, 4.924, 10.897], [0.363, 5.624, 10.519], [9.962, 8.029, 10.343], [1.919, 3.848, 11.672], [2.886, 5.903, 10.224], [9.054, 2.327, 12.967], [1.712, 0.873, 5.471], [10.196, 2.48, 16.821], [7.491, 4.309, 16.54], [3.705, 2.718, 22.279], [6.498, 7.979, 18.922], [2.543, 6.26, 18.738], [8.905, 7.964, 24.233], [1.217, 7.879, 19.085], [10.202, 2.713, 23.862], [2.291, 7.966, 22.761], [4.954, 2.714, 23.863], [6.426, 9.714, 22.471], [6.469, 0.924, 18.981], [8.9, 1.591, 16.427], [8.954, 6.213, 22.276], [9.221, 9.756, 20.11], [8.905, 0.966, 24.233], [10.202, 6.213, 23.861], [10.203, 9.712, 23.862], [7.539, 0.964, 22.758], [1.259, 4.624, 18.922], [10.346, 1.102, 19.961], [3.914, 2.719, 20.212], [7.652, 2.578, 18.761], [8.954, 9.712, 22.276], [3.656, 7.966, 24.237], [5.415, 6.472, 15.82], [7.785, 6.339, 18.61], [3.656, 4.47, 24.238], [2.29, 4.467, 22.762], [3.967, 6.211, 20.157], [2.415, 2.818, 18.817], [0.846, 4.464, 24.284], [3.656, 0.967, 24.236], [8.906, 4.465, 24.234], [1.177, 6.216, 22.473], [7.8, 8.032, 20.567], [8.956, 2.714, 22.275], [6.099, 7.963, 24.282], [1.027, 1.571, 16.899], [6.427, 2.713, 22.473], [3.98, 7.672, 15.308], [4.953, 9.713, 23.863], [1.479, 0.646, 18.674], [5.096, 2.591, 18.437], [6.098, 0.963, 24.284], [5.073, 4.45, 20.182], [1.176, 2.714, 22.474], [1.177, 9.716, 22.473], [7.54, 4.464, 22.758], [7.83, 0.874, 20.612], [2.289, 0.965, 22.762], [9.138, 6.213, 20.146], [1.931, 2.97, 14.255], [7.539, 7.964, 22.758], [3.918, 9.651, 20.195], [2.57, 4.509, 20.634], [5.07, 0.978, 20.439], [3.705, 9.715, 22.278], [4.953, 6.213, 23.862], [6.426, 6.213, 22.471], [3.705, 6.216, 22.278], [7.83, 4.497, 20.524], [10.305, 7.977, 20.509], [0.848, 7.964, 24.286], [1.305, 6.806, 15.132], [2.543, 0.835, 20.496], [9.16, 2.786, 20.129], [5.096, 7.95, 20.461], [0.027, 6.271, 18.609], [0.848, 0.963, 24.286], [9.31, 9.056, 15.428], [6.098, 4.462, 24.284], [2.536, 7.977, 20.671], [1.886, 4.375, 16.809], [4.233, 3.089, 13.316], [2.275, 8.226, 13.813], [8.76, 5.193, 13.707], [10.156, 3.277, 18.251], [10.142, 3.6, 15.616], [5.242, 9.668, 18.628], [10.365, 4.46, 20.427], [6.214, 3.642, 14.003], [7.459, 0.986, 14.278], [5.668, 9.817, 14.511], [6.282, 0.586, 16.868], [8.095, 3.276, 14.663], [1.98, 6.152, 12.686], [3.382, 0.899, 17.519], [6.539, 4.465, 18.418], [3.655, 4.697, 14.608], [0.532, 8.546, 12.765], [2.659, 9.82, 15.166], [4.343, -0.607, 16.346], [0.135, 9.573, 18.55], [2.629, 9.351, 18.551], [7.896, 10.017, 16.064], [4.324, 1.706, 15.278], [3.494, 2.916, 16.751], [6.229, 8.143, 16.704], [6.632, 6.618, 14.314], [4.919, 4.63, 16.802], [1.363, 4.815, 14.672]]}, "run_times": ["melt and quench of 2 cells with the learned potential PET-MAD, 64 runs (172 atoms): 2,159 to 5,336 s each on 4 vCPUs (AMD EPYC, Intel Xeon).", "r²SCAN relaxation, 128 runs (172 atoms): 265 to 5,356 s each on 16 vCPUs (AMD EPYC, Intel Xeon).", "HSE06 single point, 4 runs (172 atoms): 489 to 1,378 s each on 16 vCPUs (AMD EPYC, Intel Xeon)."]}